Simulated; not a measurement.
{"title": "Dissociative adsorption, on bare rutile TiO₂(110): SiMe₃(NMe₂) dissociates at its bond to NMe₂", "sort": "dissociative adsorption", "process": "Steps of this sort occur in an inhibitor's adsorption for area-selective deposition. These molecules and this surface are one of many combinations that were calculated for comparison, and need not be a working process.", "equation": "SiMe₃(NMe₂) → SiMe₃* + NMe₂*", "notation": "A star marks what is bound to the surface. Me is methyl and NMe₂ is dimethylamido.", "surface": "bare rutile TiO₂(110)", "molecules": ["SiMe₃(NMe₂), (dimethylamino)trimethylsilane (DMATMS)"], "series": [{"series": "on several surfaces: SiMe₃(NMe₂) dissociates at its bond to NMe₂", "what_changes": "the surface", "here": "bare rutile TiO₂(110)"}], "method": {"slab": "The slab was cut from the bulk crystal, with 3 trilayers, of which the lowest is held. Its back has split water, which stands in for the crystal below. The cell has r²SCAN+rVV10's own lattice constants. Binding on this face swings with the number of layers. On the bare slab, split water is bound about 0.1 eV (8%) more strongly than the mean for six and seven layers, and NH₃ within 2% of it. The slab's highest filled level lies in its lower half, about 0.3 eV inside the upper half's gap. For this record DFT relaxed all but the 54 held atoms of the slab's 126 (Ti₃₆H₁₂O₇₈), in a periodic cell of 10.97 by 10.97 Å at 72° (1.15 nm²) that is 27.5 Å high.", "dft": "Plane-wave PAW DFT in our DFT code, with a cutoff of 540 eV (around which the plane waves fade out), a 2×2 mesh of k-points shifted from Γ by 0.5 and 0.5 of a step, Gaussian smearing of 0.01 eV and a dipole correction. Each gas is one molecule in a box, at the same cutoff. Structures were converged on r²SCAN+rVV10's own forces, to 0.03 eV/Å unless a doubt says otherwise, by our optimiser, in which a learned potential only chooses the next point. Each energy is then a single point with a search for lower electronic states, magnetic ones included. The values in HSE06-D3(BJ), rev-vdW-DF2, RPBE and ωB97M-V are such single points on r²SCAN+rVV10's structures, and not those methods' own minima or saddles. RPBE has no dispersion term, so can put a state that dispersion binds, as it does a large adsorbed molecule, far too high.", "search": "Paths were searched with the potential PET-MAD (PET-MAD-S 1.6, learned from r²SCAN without spin), with D3(BJ) added. From 2 choices of reacting atoms it relaxed 214 poses with the bonds half made, tried to climb from 32 of them to saddles, and drove the bonds from 20 other starts, and found 50 paths, repeats included. The choices were of these sorts: with the molecule's Si brought to an O atom bonded to two Ti, and its N to a Ti atom bonded to five O; with the molecule's Si brought to an O atom bonded to three Ti, and its N to a Ti atom bonded to five O, across the bond between those. A second learned potential made 154 further searches for saddles and relaxed 200 poses of the adsorbed gas. The path that is given began as the second potential's proposal. 3 of the lowest paths were then tried in DFT. The record gives one that runs downhill from the gas if there is one, and otherwise the lowest, preferring those without side reactions. Each saddle has a negative curvature in DFT, and was followed down on both sides. A lower path, or another reaction altogether, may exist. Any barrier between the gas and the path's start wasn't searched for in DFT.", "zero_point_terms": "They are harmonic, from the vibrations of 16 atoms at and around the reacting bonds, with all the others held. Each is for r²SCAN+rVV10's own states, and needn't suit a method whose value is between others. None is given for a value whose free molecule isn't wholly among those atoms. ", "warnings": "The optimiser's points go through the program's interface for dynamics, which can warn of a trajectory's energy whenever the search jumps to an unrelated structure. A real change of electronic state at a given structure shows against its single point, and is then listed as a doubt."}, "known_errors": ["This sort of step missed our check against measurements. Against 2 measured activation energies of water's and methanol's sticking on Si(001), with zero-point terms added, r²SCAN+rVV10 was off by 0.45 eV on average (123% of their mean size), and too low in each. On the same structures the error was 0.27 eV (74%) in HSE06-D3(BJ), 0.33 eV (92%) in rev-vdW-DF2, 0.15 eV (40%) in RPBE. An apparent activation energy of sticking is only a rough measure of the saddle's energy from the gas. No precursor was checked.", "In 97 random steps of this kind, searched with one potential, a second search with twice the tries found a path more than 0.1 eV lower, or one with no barrier, in 16, where barriers averaged 0.9 eV. Three slower ones hadn't ended, and neither search can find a mechanism that wasn't among its routes.", "On our structures, mostly of non-metals, VASP's single points repeated 133 of r²SCAN+rVV10's barriers to 0.008 eV on average (1% of their mean size), and 159 reaction energies to 0.012 eV (1%). A finer k-mesh moved such values by under 0.01 eV on average (under 1%), and by 0.17 eV at most.", "Energies are electronic ones, extrapolated to no smearing, with no zero-point, thermal or entropy terms and no spin–orbit coupling. They hold for this slab and coverage, and the slab's size wasn't varied for this case."], "reacting_bonds": {"site_and_mechanism": "with the molecule's Si brought to an O atom bonded to two Ti, and its N to a Ti atom bonded to five O", "bonds_to_form": ["Si127–O121", "N141–Ti100"], "bonds_to_break": ["Si127–N141"]}, "outcome": "One saddle was found on the path.", "values": [{"quantity": "barrier", "definition": "The energy of the saddle less that of the path's start.", "eV": {"r²SCAN+rVV10": 1.02, "HSE06-D3(BJ)": 1.05, "rev-vdW-DF2": 0.94, "RPBE": 1.12, "ωB97M-V": 1.06}, "agreement": "The slab's 4 methods with dispersion span 0.12 eV, or 12% of r²SCAN+rVV10's value.", "zero_point_term_to_add_eV": {"r²SCAN+rVV10": -0.03}}, {"quantity": "saddle's energy from the gas", "definition": "The energy of the saddle less that of the reactants apart. It's negative where the saddle lies below the gas's level.", "eV": {"r²SCAN+rVV10": -0.16, "HSE06-D3(BJ)": -0.27, "rev-vdW-DF2": 0.02, "RPBE": 1.92, "ωB97M-V": -0.21}, "agreement": "The slab's 4 methods with dispersion lie on both sides of zero, and span 0.29 eV, or 181% of r²SCAN+rVV10's value. RPBE, without dispersion, has the opposite sign to r²SCAN+rVV10."}, {"quantity": "reverse barrier", "definition": "The energy of the saddle less that of the path's end.", "eV": {"r²SCAN+rVV10": 1.87, "HSE06-D3(BJ)": 1.99, "rev-vdW-DF2": 1.79, "RPBE": 2.04, "ωB97M-V": 1.95}, "agreement": "The slab's 4 methods with dispersion span 0.20 eV, or 11% of r²SCAN+rVV10's value.", "zero_point_term_to_add_eV": {"r²SCAN+rVV10": -0.04}}, {"quantity": "largest rise", "definition": "Each method's own largest rise from one state to a later one, between the reactants and the products, among the states that it calculated. In r²SCAN+rVV10 it's from the path's start to the saddle.", "eV": {"r²SCAN+rVV10": 1.02, "HSE06-D3(BJ)": 1.05, "rev-vdW-DF2": 0.94, "RPBE": 1.92, "ωB97M-V": 1.06}, "agreement": "The slab's 4 methods with dispersion span 0.12 eV, or 12% of r²SCAN+rVV10's value.", "zero_point_term_to_add_eV": {"r²SCAN+rVV10": -0.03}}, {"quantity": "adsorption energy", "definition": "The energy of the path's start less that of the reactants apart. It's negative where the gas binds, before it reacts. Only places near the reacting sites were searched.", "eV": {"r²SCAN+rVV10": -1.18, "HSE06-D3(BJ)": -1.32, "rev-vdW-DF2": -0.92, "RPBE": 0.81, "ωB97M-V": -1.27}, "agreement": "The slab's 4 methods with dispersion agree on the sign, and span 0.40 eV, or 34% of r²SCAN+rVV10's value. RPBE, without dispersion, has the opposite sign to r²SCAN+rVV10."}, {"quantity": "reaction energy", "definition": "The energy of the path's end less that of the reactants apart. It's negative where the step releases energy. The product is the minimum in which this path ends, and may not be the lowest.", "eV": {"r²SCAN+rVV10": -2.03, "HSE06-D3(BJ)": -2.26, "rev-vdW-DF2": -1.77, "RPBE": -0.12, "ωB97M-V": -2.16}, "agreement": "The slab's 4 methods with dispersion agree on the sign, and span 0.49 eV, or 24% of r²SCAN+rVV10's value. RPBE, without dispersion, has the same sign as r²SCAN+rVV10."}], "notes": ["A separate search over sites and conformers found no product of this equation alone that lies more than 0.05 eV below this path's.", "No rate is given, since the barrier or the vibrations that were calculated don't support one."], "states": {"about": "All of these are r²SCAN+rVV10's, unless a key names another method. An atom's number is its place in the cell, and a bonded neighbour is any atom within about 1.3 times the sum of the covalent radii, which at a saddle can be a mere contact. Energies count from the surface before the step, with any arriving gas far away. An imaginary wavenumber is from DFT's curvature along a direction that the optimiser's model gave, so its size is a lower limit. A slab's gap and edges are those of the whole thin slab at its k-points, surface states and underside included, so they aren't the material's own. Those points omit Γ, so they can overstate even the slab's gap, and serve only to compare states. Where a molecule has no bound empty level, its LUMO is a state of its box. The dipole is the whole cell's, and is positive where its positive end is on top.", "in_order": [{"state": "the surface before the step", "is": "a minimum", "bonded_neighbours_Å": {"Ti100": "O88 1.80, O112 1.94, O115 1.94, O111 1.94, O120 1.94", "O121": "Ti108 1.82, Ti103 1.82"}, "bader_charges_e": {"Ti100": 2.33, "O121": -1.04}, "gap_eV": {"r²SCAN+rVV10": 2.38, "HSE06-D3(BJ)": 3.51}, "band_edges_from_the_vacuum_eV": {"r²SCAN+rVV10": {"highest_filled": -7.6, "lowest_empty": -5.22}, "HSE06-D3(BJ)": {"highest_filled": -8.33, "lowest_empty": -4.82}}, "dipole_e_Å": -0.52}, {"state": "the arriving gas", "is": "a molecule of SiC₅H₁₅N", "lengths_Å": {"Si127–N141": 1.73}, "bonded_neighbours_Å": {"Si127": "N141 1.73, C132 1.87, C128 1.87, C136 1.88", "N141": "C142 1.45, C140 1.45, Si127 1.73"}, "bader_charges_e": {"Si127": 3.02, "N141": -1.51}, "homo_lumo_gap_eV": {"r²SCAN+rVV10": 4.76, "HSE06-D3(BJ)": 5.13}}, {"state": "the path's start", "is": "a minimum", "energy_eV": -1.18, "lengths_Å": {"Si127–O121": 3.81, "N141–Ti100": 2.62, "Si127–N141": 1.82}, "bonded_neighbours_Å": {"Ti100": "O120 1.91, O115 1.93, O111 1.94, O112 1.96, O88 1.96, N141 2.62", "O121": "Ti108 1.83, Ti103 1.83", "Si127": "N141 1.82, C136 1.86, C132 1.87, C128 1.87", "N141": "C142 1.48, C140 1.49, Si127 1.82, Ti100 2.62"}, "bader_charges_e": {"Ti100": 2.34, "O121": -1.07, "Si127": 2.98, "N141": -1.45, "sum over the atoms from the gas": 0.12}, "gap_eV": {"r²SCAN+rVV10": 2.36, "HSE06-D3(BJ)": 3.39}, "dipole_e_Å": 0.1}, {"state": "the saddle", "is": "a saddle", "energy_eV": -0.16, "lengths_Å": {"Si127–O121": 2.08, "N141–Ti100": 2.18, "Si127–N141": 2.06}, "angles_deg": {"N141–Si127–O121": 81, "Si127–N141–Ti100": 120}, "imaginary_wavenumber_per_cm": 130, "bonded_neighbours_Å": {"Ti100": "O115 1.87, O120 1.90, O112 1.99, O111 2.07, O88 2.16, N141 2.18", "O121": "Ti103 1.91, Ti108 1.92, Si127 2.08", "Si127": "C132 1.87, C136 1.91, C128 1.92, N141 2.06, O121 2.08", "N141": "C142 1.49, C140 1.49, Si127 2.06, Ti100 2.18"}, "bader_charges_e": {"Ti100": 2.32, "O121": -1.25, "Si127": 2.93, "N141": -1.3, "sum over the atoms from the gas": 0.25}, "gap_eV": {"r²SCAN+rVV10": 1.77, "HSE06-D3(BJ)": 2.7}, "dipole_e_Å": -0.11, "other_bonds_since_the_reactants": "O88–Ti100 lengthened by over a fifth"}, {"state": "the path's end", "is": "a minimum", "energy_eV": -2.03, "lengths_Å": {"Si127–O121": 1.69, "N141–Ti100": 1.89, "Si127–N141": 4.07}, "bonded_neighbours_Å": {"Ti100": "N141 1.89, O115 1.97, O120 1.97, O111 1.99, O112 1.99, O88 2.33", "O121": "Si127 1.69, Ti103 2.04, Ti108 2.04", "Si127": "O121 1.69, C132 1.86, C128 1.86, C136 1.87", "N141": "C142 1.45, C140 1.45, Ti100 1.89"}, "bader_charges_e": {"Ti100": 2.27, "O121": -1.48, "Si127": 3.04, "N141": -1.13, "sum over the atoms from the gas": 0.55}, "gap_eV": {"r²SCAN+rVV10": 1.54, "HSE06-D3(BJ)": 2.51}, "dipole_e_Å": 0.1, "other_bonds_since_the_reactants": "O88–Ti100 parted"}]}, "structures": {"about": "Positions in Å of the reacting groups and the atoms that hold them, with the vacuum along +z. The slab is periodic in its plane, so two bonded atoms may be printed a cell apart. The minima and saddles are r²SCAN+rVV10's.", "the path's start": "O88 7.17 5.22 12.91; Ti100 7.19 5.18 14.87; Ti103 10.29 3.45 14.96; Ti108 7.89 1.70 14.97; O111 5.26 5.34 14.98; O112 7.65 7.08 14.98; O115 9.11 5.10 14.91; O120 6.69 3.33 14.94; O121 9.08 2.59 16.03; Si127 6.49 3.97 18.46; C128 6.01 4.70 20.12; H129 5.25 5.48 20.05; H130 5.59 3.89 20.72; H131 6.86 5.10 20.67; C132 4.91 3.49 17.59; H133 4.20 3.07 18.30; H134 5.14 2.67 16.89; H135 4.41 4.34 17.11; C136 7.54 2.49 18.84; H137 8.04 2.06 17.97; H138 6.89 1.72 19.27; H139 8.30 2.74 19.58; C140 6.88 6.55 17.92; N141 7.38 5.22 17.49; C142 8.81 5.19 17.86; H143 5.80 6.63 17.76; H144 7.36 7.34 17.34; H145 7.10 6.72 18.98; H146 9.27 4.25 17.58; H147 8.94 5.35 18.94; H148 9.35 6.00 17.36", "the saddle": "O88 7.17 5.19 12.86; Ti100 7.33 5.05 15.02; Ti103 10.32 3.45 14.91; Ti108 7.86 1.67 14.93; O111 5.28 5.32 15.01; O112 7.62 7.02 14.95; O115 9.17 5.11 14.72; O120 6.62 3.29 14.93; O121 8.92 2.82 16.04; Si127 8.52 3.29 18.03; C128 8.98 4.19 19.66; H129 8.36 5.01 20.00; H130 8.91 3.40 20.41; H131 10.02 4.52 19.66; C132 6.86 2.49 18.36; H133 7.00 1.43 18.59; H134 6.15 2.54 17.54; H135 6.41 2.97 19.24; C136 9.91 2.00 18.22; H137 9.71 1.10 17.64; H138 10.00 1.72 19.28; H139 10.87 2.40 17.90; C140 6.63 5.47 17.81; N141 7.88 5.03 17.13; C142 8.90 6.08 17.41; H143 5.81 4.79 17.60; H144 6.35 6.47 17.47; H145 6.77 5.51 18.90; H146 9.88 5.77 17.02; H147 9.01 6.23 18.48; H148 8.59 7.04 17.00", "the path's end": "O88 7.16 5.22 12.83; Ti100 7.15 5.23 15.16; Ti103 10.33 3.55 14.90; Ti108 7.79 1.69 14.89; O111 5.19 5.32 14.91; O112 7.66 7.14 14.90; O115 9.11 5.13 14.98; O120 6.66 3.33 14.99; O121 9.10 2.56 16.18; Si127 9.40 2.14 17.79; C128 10.31 3.50 18.67; H129 9.84 4.47 18.50; H130 10.29 3.29 19.74; H131 11.35 3.58 18.35; C132 7.80 1.82 18.68; H133 7.33 0.88 18.39; H134 7.07 2.62 18.49; H135 7.99 1.80 19.75; C136 10.44 0.58 17.83; H137 9.92 -0.28 17.41; H138 10.67 0.33 18.87; H139 11.41 0.71 17.33; C140 5.89 4.96 17.79; N141 7.05 5.39 17.04; C142 7.87 6.33 17.78; H143 5.46 4.05 17.36; H144 5.11 5.74 17.80; H145 6.17 4.73 18.82; H146 8.87 6.40 17.33; H147 8.00 5.99 18.81; H148 7.42 7.33 17.79"}, "run_times": ["search for the step's paths with the learned potential PET-MAD and D3(BJ) (148 atoms): 2,879 s on 16 vCPUs (Intel Xeon).", "first guesses at the step's saddles with the learned potential PET-MAD and D3(BJ) (148 atoms): 424 s on 16 vCPUs (Intel Xeon).", "searches for saddles and their ends with a learned potential, and not DFT, 3 runs (148 atoms): 23 to 120 s each on one shared H100.", "turning groups about their bonds, with no energies: 2 s on 4 vCPUs (Intel Xeon).", "relaxations with a learned potential, and not DFT, 2 runs (148 atoms): 42 to 66 s each on one shared H100.", "checks of the proposed structures with the learned potential PET-MAD and D3(BJ), 2 runs (148 atoms): 15 to 240 s each on 8 vCPUs (AMD EPYC).", "r²SCAN+rVV10 relaxation in our DFT code, with the learned potential PET-MAD choosing the steps, 9 runs (126 to 148 atoms): 68 to 293 s each on 16 vCPUs (AMD EPYC).", "r²SCAN+rVV10 single point in our DFT code, with a search for lower electronic states, 12 runs (126 to 148 atoms): 225 to 676 s each on 16 vCPUs (AMD EPYC, Intel Xeon).", "r²SCAN+rVV10 relaxation of a molecule in our DFT code, with the learned potential PET-MAD choosing the steps (22 atoms): 37 s on 8 vCPUs (AMD EPYC).", "r²SCAN+rVV10 single point of a molecule in our DFT code, with a search for lower electronic states (22 atoms): 52 s on 8 vCPUs (AMD EPYC).", "r²SCAN+rVV10 search for saddles and their ends in our DFT code, with the learned potential PET-MAD choosing the steps (148 atoms): 1,550 s on 16 vCPUs (AMD EPYC).", "search for the lowest product with the learned potential PET-MAD and D3(BJ) (148 atoms): 392 s on 16 vCPUs (AMD EPYC).", "rev-vdW-DF2 single point of a molecule in our DFT code, with a search for lower electronic states (22 atoms): 30 s on 8 vCPUs (AMD EPYC).", "RPBE single point of a molecule in our DFT code, with a search for lower electronic states (22 atoms): 18 s on 8 vCPUs (AMD EPYC).", "HSE06-D3(BJ) single point of a molecule in our DFT code, with a search for lower electronic states (22 atoms): 15 s on one H200.", "ωB97M-V single point of a molecule in our DFT code, with a search for lower electronic states (22 atoms): 19 s on one H200.", "rev-vdW-DF2 single point in our DFT code, with a search for lower electronic states (126 atoms): 88 s on 16 vCPUs (AMD EPYC).", "RPBE single point in our DFT code, with a search for lower electronic states (126 atoms): 87 s on 16 vCPUs (AMD EPYC).", "HSE06-D3(BJ) single point in our DFT code, with a search for lower electronic states (126 atoms): 30 s on one H200.", "ωB97M-V single point in our DFT code, with a search for lower electronic states (126 atoms): 68 s on one H200.", "rev-vdW-DF2 single points on 3 structures in our DFT code, with a search for lower electronic states (148 atoms): 570 s on 16 vCPUs (Intel Xeon).", "RPBE single points on 3 structures in our DFT code, with a search for lower electronic states (148 atoms): 315 s on 16 vCPUs (AMD EPYC).", "HSE06-D3(BJ) single points on 3 structures in our DFT code, with a search for lower electronic states (148 atoms): 108 s on one H200.", "ωB97M-V single points on 3 structures in our DFT code, with a search for lower electronic states (148 atoms): 275 s on one H200.", "r²SCAN+rVV10 force constants by finite differences in our DFT code, 4 runs (126 to 148 atoms): 772 to 7,181 s each on 16 vCPUs (AMD EPYC, Intel Xeon, Intel Xeon Platinum 8488C).", "r²SCAN+rVV10 force constants by finite differences in our DFT code (22 atoms): 278 s on 8 vCPUs (AMD EPYC)."]}